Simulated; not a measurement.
{"step": "AlBr2Cl* → AlBr2* + Cl*", "face": "γ-TiAl(110)", "about": "Part of a network of reactions for the thermal atomic layer deposition of TiAl on itself. The slab was cut from the crystal at rev-vdW-DF2's lattice (a = 2.808, c = 4.064 Å), and is 8.4 Å thick, with its lowest 57% of atoms held and Al outermost. Its indices are those of the usual four-atom cell, whose a is √2 times that one. In rev-vdW-DF2 it had the lowest surface energy, by only 1 to 3%, of 8 endings of 5 low-index faces that aren't polar, each in its smallest cell, at chemical potentials midway between those of the film's equilibria with its two neighbouring solids. In rev-vdW-DF2's tests of this slab with Cl, CO and an adatom, a finer k-mesh than the energies' moved an energy of adsorption by up to 0.02 eV (1.3%), a wider cell (where the site was the same) by 0.02 eV (1.4%), and more held layers by 0.09 eV (6.0%), where the percentages are of those energies' mean size. The film is taken to be this form of the crystal, though it may grow in another, or be amorphous. The clean slab has no moment in rev-vdW-DF2, but r²SCAN+rVV10 has a magnetic state that is 5 meV an atom lower, which isn't used.", "method": "Plane-wave PAW DFT in our DFT code. rev-vdW-DF2 made the structures and vibrations, from starts that learned potentials proposed, and r²SCAN+rVV10, optB88-vdW and RPBE are single points on those structures. optB88-vdW is close kin to rev-vdW-DF2, so their agreement shows little, and RPBE has no dispersion, so it binds large fragments too weakly. A star marks what is adsorbed. Each fragment is alone in its cell on a clean face, where a film that grows is crowded and rough. Energies are electronic, with no zero-point energy unless they say so. The slab is Al48Ti36, with its lowest 48 atoms held, in a cell of 1.37 nm² by 25 Å, with a dipole correction. Its k-mesh is 2×2 shifted for structures and 3×3 for energies, which are extrapolated from a Gaussian smearing of 0.2 eV. Each energy had a search for lower electronic states. rev-vdW-DF2's also tested for a magnet, and the other methods have spin only where it found one. Wavenumbers are with the slab held still, so by the reduced mass the stretch of a bond to one of its atoms is too low, by up to about half where that atom is much the lighter. Reactants and products are each at their lowest found, and apart, from runs that aren't among those timed here. Free molecules and solids were relaxed in rev-vdW-DF2 too, in cells and meshes of their own, and each method has one cutoff for them and the slab. Atoms count as bonded within 1.22 times the sum of their covalent radii plus 0.1 Å, and hollows of different stacking aren't told apart.", "search": "The learned potential PET-MAD began 18 scans and 40 guesses with the bonds half made, and refined the lowest, which it also tried at 24 other places. Another learned potential climbed from 32 copies of the lowest tops. DFT tried 1 of the lowest paths, and a lower one may exist. Moves between sites and conformers are taken to be faster than the step. One calculator jumped between all these structures, which is the likely cause of any warning on its trajectory's energy.", "known_errors": ["Against 15 barriers of small molecules on Ru, Rh, Ir and NiAl, derived from measurements (three are those of functionals that match molecular beams, one of them RPBE), the mean absolute error was 0.41 eV (46% of the mean size) in rev-vdW-DF2, 0.50 (55%) in r²SCAN+rVV10, 0.35 (39%) in optB88-vdW and 0.16 (18%) in RPBE. On average rev-vdW-DF2 put the 7 from the gas 0.56 eV (77%) too low, the 5 splittings on the surface 0.29 eV (31%) too low and the 3 recombinations 0.28 eV (22%) too high. In rev-vdW-DF2, 29 differences between them of over 0.2 eV (0.87 on average) were 58% off, and 86% had the right sign. So rev-vdW-DF2 missed our pass mark (0.2 eV and 25%, with differences under 50% off and 85% right in sign). RPBE met it. Trends between faces are barely tested. No measured case had a halogen, a precursor or a large ligand, or was on Mo or a silicide.", "In all 26 whole reactions that were checked against tabulated enthalpies (of metal halides, carbonyls and RuO₄), all four methods put the way from the gaseous precursor to the film too far uphill, by a mean 1.6 to 1.9 eV a molecule (47% to 57% of the mean size). Their spread doesn't show this error, and how it's shared among the steps is unknown.", "A random 162 steps were searched again on PET-MAD alone, about three times as hard and from another seed. In rev-vdW-DF2 its top was over 0.1 eV lower (about 14% of a typical barrier) in 24, and that much higher in 11. Only 10 of the lower ones were converged saddles that lead to the products, and those were at most 0.5 eV lower.", "As a test of the program alone, VASP made r²SCAN+rVV10 single points on the same structures for 1099 steps of smaller fragments without spin. Its barriers differed from our DFT code's by a mean 0.004 eV (0.6% of their mean size), and by at most 0.03."], "outcome": "The top is a saddle that was converged on DFT's forces, with a negative curvature along its mode. DFT relaxations from its two sides gave the structures before and after it. Those could stop at 0.05 eV/Å, so either may be a shelf and no true minimum.", "top_above_the_reactants_eV": {"rev-vdW-DF2": 0.17, "r²SCAN+rVV10": 0.22, "optB88-vdW": 0.17, "RPBE": 0.18, "range": "0.05 eV, 27% of their mean size (0.05 eV without RPBE)"}, "top_above_the_free_molecule_eV": {"rev-vdW-DF2": -1.92, "r²SCAN+rVV10": -1.99, "optB88-vdW": -1.9, "RPBE": -1.07, "range": "0.92 eV, 53% of their mean size (0.09 eV without RPBE)", "signs": "agree"}, "reaction_energy_eV": {"rev-vdW-DF2": 0.11, "r²SCAN+rVV10": 0.15, "optB88-vdW": 0.12, "RPBE": 0.06, "range": "0.09 eV, 82% of their mean size (0.04 eV without RPBE)", "signs": "agree"}, "rates": {"about": "By transition-state theory, at kT/h over the highest in free energy of the top and the two sides, with no tunnelling, diffusion or count of equivalent paths. Where two fragments meet, a constant is per site, and is to be multiplied by both coverages. The adsorbate's atoms vibrate harmonically on a rigid slab, with imaginary modes and those under 50 cm⁻¹ raised to that, which understates the entropy of what is loosely bound.", "°C": [200, 300, 400], "forward": {"rev-vdW-DF2_zero_point_change_to_the_top_eV": -0.01, "rev-vdW-DF2_prefactor_over_the_top_at_300_°C_per_s": "5.0e+12", "log10_rate_constant_per_s": {"rev-vdW-DF2": [10.9, 11.3, 11.5], "r²SCAN+rVV10": [10.4, 10.9, 11.1], "optB88-vdW": [11.0, 11.3, 11.5], "RPBE": [10.9, 11.2, 11.5], "range": [0.6, 0.4, 0.4], "range_without_RPBE": [0.6, 0.4, 0.4]}}, "backward": {"rev-vdW-DF2_zero_point_change_to_the_top_eV": 0.0, "rev-vdW-DF2_prefactor_over_the_top_at_300_°C_per_s": "2.1e+12", "log10_rate_constant_per_s": {"rev-vdW-DF2": [11.7, 11.8, 11.9], "r²SCAN+rVV10": [11.6, 11.8, 11.9], "optB88-vdW": [11.8, 11.9, 12.0], "RPBE": [11.1, 11.3, 11.5], "range": [0.7, 0.6, 0.5], "range_without_RPBE": [0.2, 0.1, 0.1]}}, "from_the_gas": {"about": "Of an ideal gas that is trapped at every collision, and then either leaves or takes this step, on 15 sites a nm².", "collisions_per_site_and_s_at_10_Pa": [5400.0, 4900.0, 4500.0], "log10_chance_per_collision": {"rev-vdW-DF2": [0.0, 0.0, 0.0], "r²SCAN+rVV10": [0.0, 0.0, 0.0], "optB88-vdW": [0.0, 0.0, 0.0], "RPBE": [0.0, 0.0, 0.0], "range": [0.0, 0.0, 0.0], "range_without_RPBE": [0.0, 0.0, 0.0]}}}, "in_rev-vdW-DF2": {"apart": {"AlBr2Cl*": "Al to 4 Al and 1 Ti; Br to 1 Al (×2); Cl to 1 Al", "AlBr2*": "Al to 4 Al and 1 Ti; Br to 1 Al (×2)", "Cl*": "Cl to 2 Al"}, "along_the_path": {"before": {"eV_against_the_top_on_the_structures_mesh": -0.17, "parting_Al1–Cl4_Å": 2.38, "bonded": "Al to 4 Al and 1 Ti; Br to 1 Al (×2); Cl to 1 Al"}, "top": {"eV_against_the_top_on_the_structures_mesh": 0.0, "parting_Al1–Cl4_Å": 3.13, "bonded": "Al to 4 Al and 1 Ti; Br to 1 Al (×2); Cl to 1 Al"}, "after": {"eV_against_the_top_on_the_structures_mesh": -0.08, "parting_Al1–Cl4_Å": 3.67, "bonded": "Al to 4 Al and 1 Ti; Br to 1 Al (×2); Cl to 2 Al"}}, "at_the_top": {"bonds_to_the_slab_Å": {"Al1–Ti(s)": [2.58], "Al1–Al(s)": [2.84, 2.84, 2.85, 2.88], "Br2–Al(s)": [2.75], "Br3–Al(s)": [2.76], "Cl4–Al(s)": [2.28]}, "own_bonds_Å": {"Al1–Br2": 2.41, "Al1–Br3": 2.42}, "bader_charge_e": -1.53, "bader_charges_e": {"Al1": 0.86, "Br2": -0.79, "Br3": -0.79, "Cl4": -0.82}, "work_function_eV": {"clean": 4.29, "with_it": 4.77}, "d_band_centre_of_the_bonded_atoms_when_clean_eV": 1.13, "largest_move_of_a_slab_atom_Å": 0.16, "wavenumbers_cm-1": "63i 34 43 51 68 84 92 128 150 245 332 340", "structure_Å": "Al1 0.00 0.00 1.33; Br2 1.64 -1.03 2.77; Br3 -1.39 1.37 2.76; Cl4 -1.98 -2.27 2.20; Ti(s) -0.01 0.00 -1.25; Al(s) -2.14 -1.39 0.10; Al(s) 2.14 -1.41 0.09; Al(s) -2.12 1.43 0.09; Al(s) 2.11 1.41 -0.03"}}, "notes": ["No barrier was sought between the gas and its adsorbed state."], "run_times": ["a search for a fragment's poses with the learned potential PET-MAD (88 atoms): 240 s on 16 vCPUs (AMD EPYC).", "a search for a step's saddles with the learned potential PET-MAD (88 atoms): 698 s on 16 vCPUs (Intel Xeon).", "rev-vdW-DF2 search for a saddle and its ends in our DFT code, with the learned potential PET-MAD choosing the steps (88 atoms): 466 s on 16 vCPUs (Intel Xeon).", "rev-vdW-DF2 relaxation of a slab in our DFT code (84 atoms): 24 s on 16 vCPUs (AMD EPYC).", "rev-vdW-DF2 single point on a slab in our DFT code, with a search for lower electronic states, 3 runs (84 to 88 atoms): 22 to 260 s each on 16 vCPUs (AMD EPYC).", "r²SCAN+rVV10 single point on a slab in our DFT code, with a search for lower electronic states, 2 runs (84 to 88 atoms): 85 to 118 s each on 16 vCPUs (AMD EPYC).", "optB88-vdW single point on a slab in our DFT code, with a search for lower electronic states, 2 runs (84 to 88 atoms): 35 to 79 s each on 16 vCPUs (AMD EPYC, Intel Xeon).", "RPBE single point on a slab in our DFT code, with a search for lower electronic states, 2 runs (84 to 88 atoms): 26 to 57 s each on 16 vCPUs (AMD EPYC, Intel Xeon).", "searches for saddles and their ends with a learned potential, and not DFT (88 atoms): 30 s on one shared H100.", "rev-vdW-DF2 force constants of an adsorbate by finite differences in our DFT code (88 atoms): 248 s on 16 vCPUs (AMD EPYC)."]}